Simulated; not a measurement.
{"formula": "La6RhGe2", "space_group": "P-62m", "property": "Bader charges", "method": {"name": "r²SCAN, with Bader's analysis of the density", "program": "our DFT code", "known_error": "In our tests on over 100 crystals, our DFT code's and VASP's mean charges of an element differed by 0.01 e in the median, and by about 0.3 e at most, in perchlorates, where our DFT code's match a calculation with all the electrons."}, "notes": ["Sites are numbered by element in the order of the structure's list, and are given only where an element's atoms differ by 0.05 e or more.", "A Bader charge is not an oxidation state: in a salt it's usually smaller, and in an alloy it also counts how the atoms share the space.", "Our own script averages the atoms' charges, and gives any maximum of the density on a bond between two like atoms of a non-metal or metalloid to those atoms.", "Electrons between the atoms, as in an electride, count as an atom's unless the density has a maximum there."], "caution": "The crystal's structure or ground state is in some doubt; see the notes after the results.", "values": {"mean_charges_e": {"La": 0.98, "Rh": -2.06, "Ge": -1.9}, "charges_of_unlike_sites_e": {"La1": 1.1, "La2": 0.85}, "mean_basin_volumes_Å3": {"La": 26.5, "Rh": 31.7, "Ge": 33.8}}, "structure": {"cell": {"a": 8.144, "c": 4.499}, "sites": [["La", "3f", 0.4351, 0, 0], ["La", "3g", 0.7608, 0, 0.5], ["Rh", "1a", 0, 0, 0], ["Ge", "2d", "1/3", "2/3", 0.5]], "relaxed_in": "r²SCAN", "starting_structure": "a calculated one from the Alexandria database"}, "ground_state": {"method": "r²SCAN", "program": "our DFT code", "energy_above_hull_meV_per_atom": 55, "magnetic_order": "ferromagnetic", "kind_of_order_is_decided_in_this_method": false}, "notes_on_the_results": {"notes": ["The remaining notes are on the crystal's structure and ground state.", "The magnetic order is undecided, since the lowest states are too close to rank with confidence. DFT often gives a metal weak moments that the real one lacks, so this one's may not be real."]}, "run_times": {"this_property": ["Our DFT code, r²SCAN single point with Bader charges (9 atoms, 396 k-points, spin-polarised): 2.7 min on 4 vCPUs (AMD EPYC)."]}}